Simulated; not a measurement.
{"formula": "KMgF3", "space_group": "Pm-3m", "property": "relaxed structure and ground state", "method": {"name": "BLYP", "program": "dft", "in_general": "The crystal is relaxed with density functional theory in a plane-wave PAW code, using BLYP, a GGA functional, with spin. DFT starts from a learned potential's guess (PET-MAD or PET-OMat) where that lies near the starting structure, and from the starting structure too where the guess goes far. A few collinear magnetic orders are tried wherever a moment survives, and the relaxation keeps the starting symmetry unless such an order lowers it. All this is at 0 K, for perfectly ordered crystals, without zero-point energy, spin–orbit coupling, a Hubbard U or long-range dispersion forces."}, "values": {"volume_Å3_per_atom": 13.53, "density_g_per_cm3": 2.95, "formation_energy_eV_per_atom": -3.426, "band_gap_eV": 6.96, "least_direct_gap_eV": 7.27, "magnetic_order": "none"}, "structure": {"cell": {"a": 4.075}, "sites": [["K", "1a", 0, 0, 0], ["Mg", "1b", 0.5, 0.5, 0.5], ["F", "3c", 0, 0.5, 0.5]], "relaxed_in": "BLYP", "starting_structure": "a measured one from the Crystallography Open Database", "before_relaxation": {"space_group": "Pm-3m", "cell": {"a": 3.99}, "sites": [["K", "1a", 0, 0, 0], ["Mg", "1b", 0.5, 0.5, 0.5], ["F", "3c", 0, 0.5, 0.5]]}}, "measured": ["Measured at an unlisted temperature: a = 3.990 Å (Chakhmouradian et al., Physics and Chemistry of Minerals, 2001; COD 9006966). The relaxed volume is 6.5% larger."], "notes_on_the_results": {"notes": ["Relaxed KMgF₃: space group Pm-3m, 5 atoms in the primitive cell, 13.53 Å³ per atom, 2.95 g/cm³", "Neighbours: K has 12 F at 2.88 Å [KF₁₂ cuboctahedron]. Mg has 6 F at 2.04 Å [MgF₆ octahedron]. F has 2 Mg at 2.04 Å (180° apart) and 4 K at 2.88 Å. The shortest K–Mg distance is 3.53 Å.", "Formation energy: −3.426 eV per atom, from bcc K (space group Im-3m), hcp Mg (space group P6_3/mmc) and F₂ molecules.", "Magnetism: no moments survive from a start with parallel spins.", "Band gap (BLYP): 6.96 eV, indirect, from R to Γ. The least direct gap is 7.27 eV, at Γ."]}, "run_times": {"this_calculation": ["BLYP single point, 2 runs (5 atoms): 1 s (128 k-points, spin-polarised) and 1 s (9×9×9 k-mesh) on 4 vCPUs (AMD EPYC).", "BLYP relaxation (5 atoms, 128 k-points, 5 steps): 2 s on 4 vCPUs (AMD EPYC).", "BLYP single point with band energies, 2 runs (5 atoms, 128 k-points): 1 s (bands at 49 k-points) and 1 s (bands at 4 k-points) on 4 vCPUs (AMD EPYC).", "Together these used 24 vCPU-seconds."]}}